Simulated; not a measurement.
{"formula": "CsPbBr3", "space_group": "Pnma", "property": "the elastic constants, and the bulk, shear and Young's moduli, in a hybrid", "method": {"name": "small strains in a hybrid, starting from the crystal as relaxed in PBE0", "program": "dft", "run_in": "PBE0", "as_run": ["The DFT code strained the relaxed crystal in PBE0. Its stresses are corrected for a coarse k-mesh by runs of r²SCAN."], "in_general": "The crystal is strained slightly along each independent direction, in the hybrid that relaxed it and its own magnetic order. Each cell's atoms are relaxed on a coarse k-mesh, and r²SCAN's change of stress on a fine one corrects for that, except in a magnetic or correlated insulator, or where a strain nearly closes r²SCAN's gap. The moduli are Hill's means at 0 K. The DFT code relaxes the crystal and each strained cell's atoms, and gives the stresses. Our own scripts combine them and fit the constants."}, "notes": ["The DFT code strained the relaxed crystal in PBE0. Its stresses are corrected for a coarse k-mesh by runs of r²SCAN."], "values": {"bulk_modulus_in_GPa": 18, "shear_modulus_in_GPa": 7, "Young's_modulus_in_GPa": 19}, "structure": {"cell": {"a": 8.486, "b": 11.831, "c": 8.196}, "sites": [["Cs", "4c", 0.0579, 0.25, 0.4838], ["Pb", "4a", 0, 0, 0], ["Br", "4c", 0.4854, 0.25, 0.5725], ["Br", "8d", 0.2058, 0.538, 0.703]], "relaxed_in": "PBE0", "starting_structure": "a measured one from the Crystallography Open Database"}, "notes_on_the_results": {"notes": ["Elastic constants in GPa (atoms relaxed under strains of about 1%, x along a and y in the plane of a and b): C₁₁ = 28.5, C₁₂ = 10.6, C₁₃ = 16.8, C₂₂ = 33.8, C₂₃ = 12.3, C₃₃ = 21.5, C₄₄ = 5.4, C₅₅ = 11.5, C₆₆ = 6.5.", "A polycrystal, by Hill's mean: bulk modulus 18.0 GPa, shear modulus 7.0 GPa, Young's modulus 18.5 GPa, Poisson's ratio 0.33.", "Held at the hybrid's lattice and not its own, and with its atoms relaxed, r²SCAN gives a bulk modulus of 18.0 GPa and a shear modulus of 7.1 GPa."]}, "run_times": {"this_calculation": ["r²SCAN relaxation in a fixed cell for the elastic constants, 7 runs (20 atoms, 24 k-points): from 27 s to 53 s (both of those: 5 steps) on 16 vCPUs, summing to 4.2 min.", "PBE0 relaxation in a fixed cell for the elastic constants, 6 runs (20 atoms, 4 k-points): from 4.0 min (4 steps) to 8.3 min (5 steps) on 16 vCPUs, summing to 35 min.", "r²SCAN single point for the elastic constants, 12 runs (20 atoms): from 6 s (4 k-points) to 17 s (24 k-points) on 4 vCPUs (AMD EPYC), summing to 2.1 min.", "Together these used 10 vCPU-hours."]}}